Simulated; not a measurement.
{"formula": "Pd3GaSn", "space_group": "P2_1/m", "property": "optical response and colour of a metal", "method": {"name": "r²SCAN", "program": "dft", "known_error": "In our tests on 21 metals, its reflectance near 633 nm missed the measured one by 4 percentage points in the median, but by 19 to 28 in copper, TiN and AuAl₂, and in an earlier test by 38 in VN."}, "notes": ["The spectrum is that of independent particles, without local fields or spin–orbit coupling. The free electrons' damping isn't calculated, but taken as 0.1 eV. The transitions between bands are smeared by 0.1 eV, and their lifetimes, which would smooth peaks and dips, are left out.", "A reflectance is a flat surface's at normal incidence, and the colour is that of its mirror reflection in daylight. They and ε are means over polarisations. The film is free-standing and has that mean ε, and the sunlight is AM1.5G. The sphere is far smaller than the wavelength, and a value for a range is a mean over photon energy.", "The lowest plasmon is taken as the first energy at which ε₁ rises through zero with an ε₂ under 2, or under 5 if that zero is sharp. The strongest peak of energy loss can lie far higher. Over 8 eV ε₁ often grazes zero, so the plasmon can be many eV wide, and another zero could have counted. Its energy hasn't been tested against measurement."], "caution": "The crystal's structure or ground state is in some doubt; see the notes after the results.", "values": {"unscreened_plasma_energy_of_free_electrons_eV": 4.92, "least_unscreened_plasma_energy_over_polarisations_eV": 4.41, "polarisation_of_plasmon_and_onset": "in the direction in which the crystal conducts best", "lowest_plasmon_eV": 12.25, "interband_onset_eV": null, "reflectance_percent": {"450 nm": 48, "550 nm": 57, "633 nm": 60, "650 nm": 61}, "permittivity_at_633_nm": {"ε1": -6.4, "ε2": 17}, "interband_ε2": {"0.5 eV": 57, "0.75 eV": 41, "1 eV": 42, "1.25 eV": 28, "1.5 eV": 23, "2 eV": 16, "3 eV": 10, "5 eV": 7.7}, "plasmonic_quality_−ε1/ε2_at_633_nm": 0.37, "colour_CIELAB": {"L*": 80, "a*": 0, "b*": 8, "C*": 8}, "sunlight_absorbed_by_an_opaque_piece_percent": 38, "daylight_through_a_10_nm_film_percent": 29, "width_of_hyperbolic_range_eV": 0.0, "absorption_of_a_small_sphere_in_water_um2_per_um3": {"400 to 700 nm": 21, "700 to 1350 nm": 4.9}, "mean_interband_ε2_from_800_to_2500_nm": 37}, "structure": {"cell": {"a": 7.221, "b": 3.119, "c": 7.511, "beta": 105.09}, "sites": [["Pd", "2e", 0.1603, 0.25, 0.0978], ["Pd", "2e", 0.1955, 0.25, 0.4902], ["Pd", "2e", 0.6601, 0.25, 0.1408], ["Ga", "2e", 1.0401, 0.25, 0.7488], ["Sn", "2e", 0.5652, 0.25, 0.7033]], "relaxed_in": "r²SCAN", "starting_structure": "a calculated one from the Alexandria database"}, "ground_state": {"method": "r²SCAN", "program": "dft", "energy_above_hull_meV_per_atom": 80, "magnetic_order": "none"}, "notes_on_the_results": {"notes": ["The free electrons' plasma energy is 4.92 eV (5.6 along b, 4.7 at 7° from a and 4.4 nearly perpendicular to the ab plane). The plasmon is given for light polarised in the direction in which the crystal conducts best. That polarisation's ε₁ first rises through zero at 2.94 eV, but with an ε₂ of 8.2 that is too damped to count as a plasmon. The lowest zero that is sharp, or has little loss, is the plasmon at 12.25 eV.", "For light polarised in the direction in which the crystal conducts best, the ε₂ of the transitions between bands is already over 1 at 0.3 eV, the lowest energy that is looked at, so no onset is given. A clear window, in which it stays under 1 just above the plasmon, is looked for only where the plasmon lies under 5 eV.", "At 633 nm, depending on the polarisation, the reflectance runs from 56 to 63%, a contrast of 7 points.", "The absorption of a small sphere of it in water has no strong, clear peak between 0.5 and 5 eV, but rises to 57 μm² per μm³ by 5 eV. The sphere's plasmon needs ε₁ near −3.5 and a small ε₂.", "From 2.94 eV to 5.44 eV, ε₁ is negative for one polarisation and positive for another, and that is the widest of several such stretches. But to count as hyperbolic it has to be larger in size than ε₂ in both, and no such range is 0.05 eV wide. Within that stretch it comes nearest at 3.73 eV, where ε is −1.2 + 8.6i at 46° from a and 1.1 + 7.7i along b.", "The remaining notes are on the crystal's structure and ground state.", "The crystal's relaxation moved far from the starting structure."]}, "run_times": {"this_property": ["r²SCAN single point with independent-particle optics (10 atoms, 350 k-points, 175-point k-mesh for the optics, 162 bands, k·p interpolation between the k-points): 6.2 min on 4 vCPUs (Intel Xeon)."]}}